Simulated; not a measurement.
{"material": "Zn₀.₅Mg₀.₅S/GaAs₀.₁₂₅P₀.₈₇₅ on GaAs₀.₁₂₅P₀.₈₇₅(110)", "family": "junctions between semiconductors of different families", "design": {"substrate": "GaAs0.125P0.875", "face": "110", "first": "Zn0.5Mg0.5S", "second": "GaAs0.125P0.875"}, "junction": "Zn₀.₅Mg₀.₅S/GaAs₀.₁₂₅P₀.₈₇₅ on GaAs₀.₁₂₅P₀.₈₇₅(110)", "substrate": "GaAs0.125P0.875", "face": "110", "method": "VASP. Each layer is strained to the substrate's lattice and relaxed in r²SCAN+rVV10. Its band edges are HSE06's, plus the shift that spin–orbit coupling gives the valence edge in r²SCAN. A superlattice of the two, relaxed in r²SCAN, lines them up. An alloy's conduction edge is the centre of its lowest unfolded valley. Its valence edge comes from the centre of its cell's three top levels, split again by the standard three-band formula, with its parents' calculated splitting under this strain and the cell's own strength of spin–orbit coupling.", "check_against_measurements": {"summary": "Against 14 measured junctions between families, the barrier for holes missed by 0.38 eV on average and by up to 0.75. Ten have germanium or its tin alloy as one side, six of them from one laboratory, and all ten steps came out too large in size. Only two join a III–V to a II–VI, and both came out about 0.2 eV too small. The other two, with silicon and copper chloride, came out 0.6 eV too small, and silicon-rich layers were left out of these rules after that was seen. Ten were measured on (001), where the offset depends on the interface's make-up, and all were calculated on (110). Barriers for electrons missed by 0.34 on average, their changes were no better than predicting none, and the gaps weren't scored.", "properties": {"barrier for holes": {"bar": "missed, with values 0.38 eV off on average against a bar of 0.34, though its error in a change is 0.17 where predicting no change has 0.49", "least_change_taken_as_resolved": "0.65 eV"}}, "failed": {"barrier for electrons": "an error in a change of 0.34 eV, against a bar of 0.17 and 0.33 for predicting no change"}}, "limits": "The atoms are at rest and the interfaces abrupt. Each layer is taken as coherent and uniform, whether or not it could be grown so. This method's gaps are mostly too small, by up to about 0.3 eV in cubic III–V compounds, 0.5 in cubic II–VI ones and 0.9 in ZnO, so it can close a narrow gap that is really open. Real interfaces between families mix and dope each other, which is left out. Against the centre of the top levels in cells of 256 atoms, in r²SCAN without spin–orbit coupling, an alloy's valence edge was mostly within 0.04 eV, but up to 0.12 too low in alloys of very unlike anions, whose highest, partly localised level lay up to 0.18 above it. The small cell also mixes the valleys, so the conduction edge can lie 0.3 eV above the cell's lowest level, and is then uncertain by about 0.1.", "definition": "A barrier is the step in energy that a carrier meets in passing from the first layer into the second, as the mean of the superlattice's two interfaces. For electrons it is the second layer's conduction edge less the first's, and for holes the first layer's valence edge less the second's.", "barriers_eV": {"HSE06": {"electrons": -0.155, "holes": -1.559}, "HSE06 with spin–orbit coupling": {"electrons": -0.155, "holes": -1.588}}, "alignment_as_calculated": "of type I, with both carriers in the second layer, though its smaller barrier is near enough to zero for the method's error to change the type", "first_layer": {"material": "Zn0.5Mg0.5S", "cell": "one special quasirandom structure of 32 atoms", "unstrained_a_by_Vegards_law_A": 5.509, "mean_strain_in_plane_percent": -0.85, "strain_along_growth_axis_percent": 0.79, "mean_tensile_stress_in_plane_GPa": -1.1, "mean_bond_lengths_A": {"Mg–S": 2.424, "Zn–S": 2.334}, "band_gap_eV": {"HSE06": 3.902, "HSE06 with spin–orbit coupling": 3.889}, "HSE06_valleys_above_conduction_edge_eV": {"Γ": [0.0], "X": [0.58, 0.58, 0.5], "Δ": [0.77, 0.77, 0.71], "L": [1.37, 1.37, 1.28, 1.27]}, "splitting_of_top_two_valence_bands_from_its_parents_under_this_strain_eV": 0.042, "small_cells_own_highest_level_above_the_valence_edge_eV": -0.001, "structure_before_relaxing": {"cell_A": [[7.724, 0.0, 0.0], [0.0, 10.924, 0.0], [0.0, 0.0, 7.831]], "symbols": ["Zn", "S", "Zn", "S", "Mg", "S", "Zn", "S", "Zn", "S", "Zn", "S", "Zn", "S", "Mg", "S", "Mg", "S", "Zn", "S", "Mg", "S", "Mg", "S", "Zn", "S", "Mg", "S", "Mg", "S", "Mg", "S"], "positions_A": [[0.0, 0.0, 0.979], [0.0, 1.366, 2.937], [1.931, 2.731, 2.937], [1.931, 4.096, 0.979], [0.0, 0.0, 4.894], [0.0, 1.366, 6.852], [1.931, 2.731, 6.852], [1.931, 4.096, 4.894], [0.0, 5.462, 0.979], [0.0, 6.828, 2.937], [1.931, 8.193, 2.937], [1.931, 9.558, 0.979], [0.0, 5.462, 4.894], [0.0, 6.828, 6.852], [1.931, 8.193, 6.852], [1.931, 9.558, 4.894], [3.862, 0.0, 0.979], [3.862, 1.366, 2.937], [5.793, 2.731, 2.937], [5.793, 4.096, 0.979], [3.862, 0.0, 4.894], [3.862, 1.366, 6.852], [5.793, 2.731, 6.852], [5.793, 4.096, 4.894], [3.862, 5.462, 0.979], [3.862, 6.828, 2.937], [5.793, 8.193, 2.937], [5.793, 9.558, 0.979], [3.862, 5.462, 4.894], [3.862, 6.828, 6.852], [5.793, 8.193, 6.852], [5.793, 9.558, 4.894]]}, "structure_after_relaxing": {"cell_A": [[7.724, 0.0, 0.0], [0.0, 10.924, 0.0], [0.0, 0.0, 7.852]], "symbols": ["Zn", "S", "Zn", "S", "Mg", "S", "Zn", "S", "Zn", "S", "Zn", "S", "Zn", "S", "Mg", "S", "Mg", "S", "Zn", "S", "Mg", "S", "Mg", "S", "Zn", "S", "Mg", "S", "Mg", "S", "Mg", "S"], "positions_A": [[0.015, 0.037, 1.002], [-0.001, 1.426, 2.876], [1.907, 2.772, 2.916], [1.932, 4.089, 0.982], [0.025, 0.049, 4.889], [0.055, 1.366, 6.936], [1.907, 2.768, 6.895], [1.866, 4.013, 4.903], [0.025, 5.432, 1.008], [0.062, 6.751, 2.943], [1.915, 8.164, 2.921], [1.872, 9.55, 1.041], [0.023, 5.423, 4.876], [0.002, 6.668, 6.867], [1.906, 8.149, 6.896], [1.931, 9.482, 4.852], [3.834, 0.063, 1.005], [3.863, 1.497, 2.947], [5.817, 2.779, 2.919], [5.794, 4.159, 1.051], [3.837, 0.052, 4.893], [3.812, 1.442, 6.873], [5.82, 2.796, 6.898], [5.852, 4.085, 4.841], [3.841, 5.441, 1.006], [3.811, 6.816, 2.883], [5.82, 8.186, 2.928], [5.84, 9.617, 0.977], [3.835, 5.424, 4.878], [3.861, 6.735, 6.923], [5.819, 8.15, 6.895], [5.794, 9.555, 4.919]]}}, "second_layer": {"material": "GaAs0.125P0.875", "cell": "one special quasirandom structure of 32 atoms", "unstrained_a_by_Vegards_law_A": 5.462, "mean_strain_in_plane_percent": 0.0, "strain_along_growth_axis_percent": 0.03, "mean_tensile_stress_in_plane_GPa": 0.0, "mean_bond_lengths_A": {"Ga–As": 2.418, "Ga–P": 2.358}, "band_gap_eV": {"HSE06": 2.188, "HSE06 with spin–orbit coupling": 2.146}, "HSE06_valleys_above_conduction_edge_eV": {"Δ": [0.01, 0.01, 0.0], "X": [0.03, 0.03, 0.02], "L": [0.21, 0.21, 0.2, 0.2], "Γ": [0.46]}, "splitting_of_top_two_valence_bands_from_its_parents_under_this_strain_eV": 0.0, "small_cells_own_highest_level_above_the_valence_edge_eV": 0.006, "structure_before_relaxing": {"cell_A": [[7.724, 0.0, 0.0], [0.0, 10.924, 0.0], [0.0, 0.0, 7.724]], "symbols": ["Ga", "As", "Ga", "P", "Ga", "P", "Ga", "As", "Ga", "P", "Ga", "P", "Ga", "P", "Ga", "P", "Ga", "P", "Ga", "P", "Ga", "P", "Ga", "P", "Ga", "P", "Ga", "P", "Ga", "P", "Ga", "P"], "positions_A": [[0.0, 0.0, 0.966], [0.0, 1.366, 2.897], [1.931, 2.731, 2.897], [1.931, 4.096, 0.966], [0.0, 0.0, 4.828], [0.0, 1.366, 6.759], [1.931, 2.731, 6.759], [1.931, 4.096, 4.828], [0.0, 5.462, 0.966], [0.0, 6.828, 2.897], [1.931, 8.193, 2.897], [1.931, 9.558, 0.966], [0.0, 5.462, 4.828], [0.0, 6.828, 6.759], [1.931, 8.193, 6.759], [1.931, 9.558, 4.828], [3.862, 0.0, 0.966], [3.862, 1.366, 2.897], [5.793, 2.731, 2.897], [5.793, 4.096, 0.966], [3.862, 0.0, 4.828], [3.862, 1.366, 6.759], [5.793, 2.731, 6.759], [5.793, 4.096, 4.828], [3.862, 5.462, 0.966], [3.862, 6.828, 2.897], [5.793, 8.193, 2.897], [5.793, 9.558, 0.966], [3.862, 5.462, 4.828], [3.862, 6.828, 6.759], [5.793, 8.193, 6.759], [5.793, 9.558, 4.828]]}, "structure_after_relaxing": {"cell_A": [[7.724, 0.0, 0.0], [0.0, 10.924, 0.0], [0.0, 0.0, 7.727]], "symbols": ["Ga", "As", "Ga", "P", "Ga", "P", "Ga", "As", "Ga", "P", "Ga", "P", "Ga", "P", "Ga", "P", "Ga", "P", "Ga", "P", "Ga", "P", "Ga", "P", "Ga", "P", "Ga", "P", "Ga", "P", "Ga", "P"], "positions_A": [[-0.007, -0.047, 0.923], [-0.007, 1.353, 2.892], [1.974, 2.731, 2.853], [1.938, 4.108, 0.957], [0.0, -0.038, 4.873], [-0.008, 1.355, 6.769], [1.933, 2.693, 6.804], [1.937, 4.106, 4.837], [-0.002, 5.463, 0.966], [-0.007, 6.839, 2.89], [1.931, 8.194, 2.898], [1.939, 9.548, 0.959], [-0.042, 5.499, 4.829], [-0.007, 6.839, 6.768], [1.938, 8.184, 6.761], [1.939, 9.547, 4.837], [3.87, -0.009, 0.964], [3.872, 1.354, 2.89], [5.753, 2.768, 2.896], [5.787, 4.108, 0.959], [3.862, 0.001, 4.831], [3.87, 1.354, 6.768], [5.791, 2.732, 6.763], [5.786, 4.108, 4.837], [3.864, 5.471, 0.959], [3.868, 6.839, 2.89], [5.793, 8.202, 2.892], [5.786, 9.547, 0.959], [3.903, 5.508, 4.835], [3.869, 6.838, 6.769], [5.786, 8.193, 6.768], [5.785, 9.547, 4.836]]}}, "superlattice_before_relaxing": {"cell_A": [[7.724, 0.0, 0.0], [0.0, 10.924, 0.0], [0.0, 0.0, 31.159]], "symbols": ["Zn", "S", "Zn", "S", "Mg", "S", "Zn", "S", "Zn", "S", "Zn", "S", "Zn", "S", "Mg", "S", "Mg", "S", "Zn", "S", "Mg", "S", "Mg", "S", "Zn", "S", "Mg", "S", "Mg", "S", "Mg", "S", "Zn", "S", "Zn", "S", "Mg", "S", "Zn", "S", "Zn", "S", "Zn", "S", "Zn", "S", "Mg", "S", "Mg", "S", "Zn", "S", "Mg", "S", "Mg", "S", "Zn", "S", "Mg", "S", "Mg", "S", "Mg", "S", "Ga", "As", "Ga", "P", "Ga", "P", "Ga", "As", "Ga", "P", "Ga", "P", "Ga", "P", "Ga", "P", "Ga", "P", "Ga", "P", "Ga", "P", "Ga", "P", "Ga", "P", "Ga", "P", "Ga", "P", "Ga", "P", "Ga", "As", "Ga", "P", "Ga", "P", "Ga", "As", "Ga", "P", "Ga", "P", "Ga", "P", "Ga", "P", "Ga", "P", "Ga", "P", "Ga", "P", "Ga", "P", "Ga", "P", "Ga", "P", "Ga", "P", "Ga", "P"], "positions_A": [[0.015, 0.037, 1.002], [7.724, 1.426, 2.876], [1.907, 2.772, 2.916], [1.932, 4.089, 0.982], [0.025, 0.049, 4.889], [0.055, 1.366, 6.936], [1.907, 2.768, 6.895], [1.866, 4.013, 4.903], [0.025, 5.432, 1.008], [0.062, 6.751, 2.943], [1.915, 8.164, 2.921], [1.872, 9.55, 1.041], [0.023, 5.423, 4.876], [0.002, 6.668, 6.867], [1.906, 8.149, 6.896], [1.931, 9.482, 4.852], [3.834, 0.063, 1.005], [3.863, 1.497, 2.947], [5.817, 2.779, 2.919], [5.794, 4.159, 1.051], [3.837, 0.052, 4.893], [3.812, 1.442, 6.873], [5.82, 2.796, 6.898], [5.852, 4.085, 4.841], [3.841, 5.441, 1.006], [3.811, 6.816, 2.883], [5.82, 8.186, 2.928], [5.84, 9.617, 0.977], [3.835, 5.424, 4.878], [3.861, 6.735, 6.923], [5.819, 8.15, 6.895], [5.794, 9.555, 4.919], [0.015, 0.037, 8.854], [7.724, 1.426, 10.729], [1.907, 2.772, 10.769], [1.932, 4.089, 8.834], [0.025, 0.049, 12.741], [0.055, 1.366, 14.789], [1.907, 2.768, 14.747], [1.866, 4.013, 12.756], [0.025, 5.432, 8.86], [0.062, 6.751, 10.795], [1.915, 8.164, 10.773], [1.872, 9.55, 8.893], [0.023, 5.423, 12.728], [0.002, 6.668, 14.719], [1.906, 8.149, 14.749], [1.931, 9.482, 12.705], [3.834, 0.063, 8.857], [3.863, 1.497, 10.8], [5.817, 2.779, 10.771], [5.794, 4.159, 8.903], [3.837, 0.052, 12.746], [3.812, 1.442, 14.725], [5.82, 2.796, 14.75], [5.852, 4.085, 12.693], [3.841, 5.441, 8.858], [3.811, 6.816, 10.735], [5.82, 8.186, 10.781], [5.84, 9.617, 8.829], [3.835, 5.424, 12.73], [3.861, 6.735, 14.776], [5.819, 8.15, 14.748], [5.794, 9.555, 12.771], [7.718, 10.877, 16.628], [7.717, 1.353, 18.596], [1.974, 2.731, 18.558], [1.938, 4.108, 16.662], [0.0, 10.886, 20.578], [7.716, 1.355, 22.473], [1.933, 2.693, 22.508], [1.937, 4.106, 20.541], [7.722, 5.463, 16.67], [7.718, 6.839, 18.595], [1.931, 8.194, 18.603], [1.939, 9.548, 16.664], [7.683, 5.499, 20.534], [7.718, 6.839, 22.473], [1.938, 8.184, 22.466], [1.939, 9.547, 20.541], [3.87, 10.915, 16.669], [3.872, 1.354, 18.595], [5.753, 2.768, 18.601], [5.787, 4.108, 16.663], [3.862, 0.001, 20.536], [3.87, 1.354, 22.473], [5.791, 2.732, 22.468], [5.786, 4.108, 20.542], [3.864, 5.471, 16.664], [3.868, 6.839, 18.594], [5.793, 8.202, 18.596], [5.786, 9.547, 16.664], [3.903, 5.508, 20.54], [3.869, 6.838, 22.473], [5.786, 8.193, 22.472], [5.785, 9.547, 20.541], [7.718, 10.877, 24.355], [7.717, 1.353, 26.323], [1.974, 2.731, 26.285], [1.938, 4.108, 24.389], [0.0, 10.886, 28.305], [7.716, 1.355, 30.2], [1.933, 2.693, 30.235], [1.937, 4.106, 28.268], [7.722, 5.463, 24.398], [7.718, 6.839, 26.322], [1.931, 8.194, 26.33], [1.939, 9.548, 24.391], [7.683, 5.499, 28.261], [7.718, 6.839, 30.2], [1.938, 8.184, 30.193], [1.939, 9.547, 28.268], [3.87, 10.915, 24.396], [3.872, 1.354, 26.322], [5.753, 2.768, 26.328], [5.787, 4.108, 24.39], [3.862, 0.001, 28.263], [3.87, 1.354, 30.2], [5.791, 2.732, 30.195], [5.786, 4.108, 28.269], [3.864, 5.471, 24.391], [3.868, 6.839, 26.321], [5.793, 8.202, 26.323], [5.786, 9.547, 24.391], [3.903, 5.508, 28.267], [3.869, 6.838, 30.2], [5.786, 8.193, 30.199], [5.785, 9.547, 28.268]]}, "superlattice_after_relaxing": {"cell_A": [[7.724, 0.0, 0.0], [0.0, 10.924, 0.0], [0.0, 0.0, 31.159]], "symbols": ["Zn", "S", "Zn", "S", "Mg", "S", "Zn", "S", "Zn", "S", "Zn", "S", "Zn", "S", "Mg", "S", "Mg", "S", "Zn", "S", "Mg", "S", "Mg", "S", "Zn", "S", "Mg", "S", "Mg", "S", "Mg", "S", "Zn", "S", "Zn", "S", "Mg", "S", "Zn", "S", "Zn", "S", "Zn", "S", "Zn", "S", "Mg", "S", "Mg", "S", "Zn", "S", "Mg", "S", "Mg", "S", "Zn", "S", "Mg", "S", "Mg", "S", "Mg", "S", "Ga", "As", "Ga", "P", "Ga", "P", "Ga", "As", "Ga", "P", "Ga", "P", "Ga", "P", "Ga", "P", "Ga", "P", "Ga", "P", "Ga", "P", "Ga", "P", "Ga", "P", "Ga", "P", "Ga", "P", "Ga", "P", "Ga", "As", "Ga", "P", "Ga", "P", "Ga", "As", "Ga", "P", "Ga", "P", "Ga", "P", "Ga", "P", "Ga", "P", "Ga", "P", "Ga", "P", "Ga", "P", "Ga", "P", "Ga", "P", "Ga", "P", "Ga", "P"], "positions_A": [[0.003, 0.011, 0.935], [7.72, 1.331, 2.878], [1.902, 2.682, 2.915], [1.93, 4.052, 1.001], [0.021, -0.059, 4.869], [0.056, 1.262, 6.91], [1.913, 2.663, 6.883], [1.869, 3.919, 4.904], [0.008, 5.441, 0.929], [0.058, 6.637, 2.959], [1.909, 8.046, 2.897], [1.856, 9.459, 1.013], [0.014, 5.317, 4.881], [-0.003, 6.582, 6.86], [1.908, 8.056, 6.855], [1.932, 9.388, 4.815], [3.845, -0.044, 1.009], [3.858, 1.401, 2.946], [5.813, 2.688, 2.858], [5.794, 4.07, 0.961], [3.841, -0.05, 4.881], [3.817, 1.329, 6.866], [5.821, 2.685, 6.856], [5.841, 3.981, 4.801], [3.854, 5.441, 0.915], [3.812, 6.709, 2.886], [5.822, 8.052, 2.911], [5.853, 9.509, 0.967], [3.833, 5.328, 4.871], [3.862, 6.646, 6.906], [5.813, 8.065, 6.86], [5.792, 9.454, 4.878], [0.014, -0.062, 8.828], [7.724, 1.329, 10.701], [1.913, 2.671, 10.749], [1.934, 3.99, 8.817], [0.028, -0.059, 12.695], [0.07, 1.277, 14.741], [1.926, 2.739, 14.797], [1.876, 3.899, 12.734], [0.022, 5.333, 8.845], [0.062, 6.643, 10.789], [1.916, 8.059, 10.729], [1.873, 9.448, 8.853], [0.027, 5.3, 12.719], [0.003, 6.625, 14.683], [1.925, 8.113, 14.695], [1.934, 9.393, 12.638], [3.836, -0.043, 8.85], [3.864, 1.386, 10.803], [5.813, 2.678, 10.741], [5.793, 4.051, 8.865], [3.839, -0.055, 12.753], [3.803, 1.303, 14.782], [5.81, 2.687, 14.729], [5.847, 3.973, 12.668], [3.844, 5.343, 8.835], [3.813, 6.712, 10.718], [5.821, 8.072, 10.736], [5.84, 9.514, 8.8], [3.835, 5.31, 12.699], [3.863, 6.667, 14.726], [5.803, 8.108, 14.7], [5.795, 9.464, 12.704], [7.733, 10.907, 16.723], [7.714, 1.471, 18.617], [1.974, 2.834, 18.573], [1.94, 4.159, 16.646], [-0.001, 10.991, 20.597], [7.716, 1.462, 22.493], [1.932, 2.801, 22.526], [1.937, 4.215, 20.557], [7.725, 5.468, 16.767], [7.722, 6.959, 18.6], [1.931, 8.316, 18.639], [1.945, 9.613, 16.689], [7.683, 5.609, 20.543], [7.719, 6.943, 22.488], [1.938, 8.288, 22.501], [1.938, 9.653, 20.583], [3.86, 10.948, 16.778], [3.874, 1.469, 18.628], [5.752, 2.886, 18.65], [5.783, 4.185, 16.714], [3.863, 0.101, 20.559], [3.87, 1.463, 22.488], [5.791, 2.839, 22.503], [5.787, 4.219, 20.586], [3.86, 5.49, 16.776], [3.865, 6.962, 18.616], [5.795, 8.327, 18.609], [5.785, 9.63, 16.664], [3.903, 5.618, 20.559], [3.868, 6.943, 22.496], [5.786, 8.295, 22.499], [5.787, 9.648, 20.57], [7.718, 10.985, 24.376], [7.716, 1.453, 26.352], [1.974, 2.832, 26.315], [1.937, 4.21, 24.414], [0.001, 10.991, 28.34], [7.719, 1.423, 30.253], [1.933, 2.733, 30.191], [1.933, 4.228, 28.295], [7.722, 5.566, 24.412], [7.717, 6.949, 26.33], [1.931, 8.3, 26.359], [1.939, 9.655, 24.422], [7.68, 5.613, 28.266], [7.712, 6.877, 30.241], [1.921, 8.196, 30.164], [1.94, 9.649, 28.309], [3.87, 11.02, 24.404], [3.87, 1.453, 26.328], [5.75, 2.868, 26.357], [5.787, 4.212, 24.423], [3.861, 0.115, 28.274], [3.873, 1.448, 30.195], [5.796, 2.768, 30.137], [5.788, 4.226, 28.288], [3.863, 5.575, 24.412], [3.868, 6.946, 26.339], [5.793, 8.31, 26.343], [5.786, 9.654, 24.413], [3.903, 5.628, 28.291], [3.868, 6.899, 30.257], [5.797, 8.219, 30.157], [5.784, 9.653, 28.294]]}, "run_times": ["r²SCAN+rVV10 relaxation of a strained layer in VASP, 2 runs (32 atoms): 582 to 2,875 s each on 16 vCPUs (AMD EPYC).", "r²SCAN and HSE06 levels of a strained layer in VASP, 2 runs (32 atoms): 1,206 to 1,278 s each on 16 vCPUs (AMD EPYC).", "r²SCAN levels of a strained layer, without and with spin–orbit coupling, in VASP, 2 runs (32 atoms): 463 to 485 s each on 16 vCPUs (AMD EPYC).", "r²SCAN relaxation of the superlattice in VASP (128 atoms): 1,234 s on 60 vCPUs (AMD EPYC)."]}